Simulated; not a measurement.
{"formula": "Ni3IrGa4", "space_group": "I4/mmm", "property": "orbital make-up of the electronic states", "method": {"name": "r²SCAN, with Löwdin's projections of the states", "program": "our DFT code", "known_error": "In our tests on 61 crystals, our DFT code and VASP agreed within 0.05 eV on a centre and 1 point on a share nine times in ten, but another choice of orbitals often changes a share by 10 to 60% of itself, and typically moves a centre by 0.1 eV, or by 0.3 for an early metal's d and 0.7 for a metal's p."}, "notes": ["Our DFT code projects the states on free atoms' orbitals, made orthogonal by Löwdin's method, and our own script averages over energy, so counts and shares are approximate.", "A shell's centre is the mean energy of the middle 80% of its filled states, over all its element's atoms, and its marks are the means around their 10% and 90% points. Its count includes its share of the bonds, so a formally empty shell has one too.", "Energies are from the Fermi level, and states are counted down to −12 eV, or −17 for Ga 4s and Ga 4p. A shell may have gaps between its marks, so its centre is a mean and needn't be a level. Weight in a distant band can pull a mark far out, and the centre too.", "Densities of states are of both spins, and are converged to about 5%, except beside narrow peaks and in dips. Those at the Fermi level are averaged over about 0.1 eV, so beside a steep edge they take in its tail.", "The rest of the states lies in shells that aren't named, such as most elements' outer s, or in no orbital, as between the atoms. Most metals' empty p shells aren't projected on, so their neighbours' counts and shares take in part of that weight.", "These states are calculated without spin–orbit coupling, which would split Ir 5d."], "caution": "The crystal's structure or ground state is in some doubt; see the notes after the results.", "values": {"filled_shells": {"Ni 3d": {"electrons_per_atom": 8.9, "centre_eV": -2.25, "lower_mark_eV": -4.0, "upper_mark_eV": -1.1}, "Ir 5d": {"electrons_per_atom": 8.1, "centre_eV": -3.54, "lower_mark_eV": -6.3, "upper_mark_eV": -1.4}, "Ga 4s": {"electrons_per_atom": 1.0, "centre_eV": -8.15, "lower_mark_eV": -11.2, "upper_mark_eV": -4.4}, "Ga 4p": {"electrons_per_atom": 2.3, "centre_eV": -5.01, "lower_mark_eV": -9.6, "upper_mark_eV": -1.5}}, "states_at_the_fermi_level_per_eV_per_atom": 0.42, "mean_states_per_eV_per_atom_in_ranges_from_the_fermi_level": {"−1.5 to 0 eV": 0.52, "−0.3 to 0 eV": 0.38, "0 to 0.3 eV": 0.4, "0 to 1.5 eV": 0.32}, "shares_at_the_fermi_level_percent": {"Ni 3d": 49, "Ga 4p": 23, "Ir 5d": 17, "Ga 4s": 4, "the rest": 7}, "states_at_the_fermi_level_per_eV_per_atom_of_its_element": {"Ni 3d": 0.54, "Ir 5d": 0.57, "Ga 4s": 0.034, "Ga 4p": 0.19}}, "structure": {"cell": {"a": 3.993, "c": 12.576}, "sites": [["Ni", "2a", 0, 0, 0], ["Ni", "4e", 0, 0, 0.2555], ["Ir", "2b", 0, 0, 0.5], ["Ga", "8g", 0, 0.5, 0.1304]], "relaxed_in": "r²SCAN", "starting_structure": "a calculated one from the Alexandria database"}, "ground_state": {"method": "r²SCAN", "program": "our DFT code", "energy_above_hull_meV_per_atom": 68, "magnetic_order": "ferromagnetic", "kind_of_order_is_decided_in_this_method": false}, "notes_on_the_results": {"notes": ["Within 1.5 eV of the Fermi level the density of states, per eV and atom and averaged over about 0.1 eV, is highest (1.24) at the lower end of that range. Within 1.5 eV of the Fermi level it is lowest (0.23) at the upper end of that range.", "The remaining notes are on the crystal's structure and ground state.", "The magnetic order is undecided, since the lowest states are too close to rank with confidence. DFT often gives a metal weak moments that the real one lacks, so this one's may not be real."]}, "run_times": {"this_property": ["Our DFT code, r²SCAN single point with density of states (8 atoms, 9×9×9 k-mesh, 17×17×17 k-mesh for the density of states, spin-polarised): 40 s on 16 vCPUs (AMD EPYC)."]}}